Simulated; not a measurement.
{"formula": "Sn2O(SO4)", "space_group": "P-42_1c", "property": "point defect", "of": {"defect": "interstitial O"}, "method": {"name": "DD-RSH-CAM supercell at one k-point, with the atoms held where r²SCAN left them after a search in PBEsol, and corrected for its size", "program": "VASP 6.6.1, with our DFT code for the band gap and the permittivities, and pydefect 0.10.1 for the correction"}, "notes": ["Charges from 0 to −2 were calculated, in a supercell of 128 atoms whose images lie 14.2 Å apart. There, at one mean-value k-point, away from Γ, VASP relaxed nine defect structures with PBEsol, and then, with r²SCAN, the best at each charge that the defect held. A relaxation stops, often at its first step in the second functional, once it is predicted to gain under 4 meV more in the first or 8 meV in the second, and that gain is counted. One that runs out of steps may have up to 50 meV left. The size correction (after Kumagai and Oba) uses a static permittivity of 15.7 to 17.3 by axis.", "Only its likeliest places were calculated, so a lower one may have been missed. Only the nearest neighbours are listed, so longer bonds may be left out.", "In our tests on nine oxides of Zn, Cd or main-group metals, DD-RSH-CAM's gap was always wider than the measured one, by 0.7 eV on average. So this gap may be too wide, and levels may lie nearer one edge or both than is given.", "The remaining notes are on the crystal's structure and ground state.", "The gap in r²SCAN is typically 20 to 30% too narrow, by our tests."], "caution": "Some of these results are doubtful; see the notes after them.", "values": {"host_band_gap_eV": 5.82, "stable_charges": null, "transition_levels": [{"charges": "0/-2", "above_valence_band_eV": 3.13, "below_conduction_band_eV": 2.69}]}, "structure": {"cell": {"a": 10.979, "c": 8.974}, "sites": [["Sn", "8e", 0.005, 0.1618, 0.1337], ["Sn", "8e", 0.0154, 0.2896, 0.757], ["S", "8e", 0.2072, 0.7925, 0.5078], ["O", "8e", 0.0169, 0.1266, 0.8881], ["O", "8e", 0.102, 0.8322, 0.5989], ["O", "8e", 0.1521, 0.321, 0.438], ["O", "8e", 0.1583, 0.7151, 0.0055], ["O", "8e", 0.1653, 0.1871, 0.65]], "relaxed_in": "r²SCAN", "starting_structure": "a calculated one from the Materials Project"}, "ground_state": {"method": "r²SCAN", "program": "our DFT code", "energy_above_hull_meV_per_atom": 164, "magnetic_order": "none"}, "notes_on_the_results": {"notes": ["VASP then ran DD-RSH-CAM on three of the defect's structures and on the perfect cell, with the atoms held. Those are the states that were stable in r²SCAN or might become so, and the hybrid hasn't tested any other charge. The valence-band top is the perfect cell's highest level, moved by r²SCAN's step from its k-point to the true top, and the gap of 5.8 eV is DD-RSH-CAM's by our DFT code. These values leave out spin–orbit coupling, which narrows the ground state's gap by 0.02 eV. DD-RSH-CAM's share of exact exchange falls from 100% at short range to 28% at long range, which is the inverse of the crystal's electronic permittivity, and is half way between at 0.4 Å.", "The study in r²SCAN has these doubts. A separate search, for the crystal's doping limits, found this defect lower, with a formation energy at the valence-band top of 9.89 eV at a charge of −3. So which charges are stable isn't settled, nor is any level or energy that this undercuts. The hybrid ran only on its structures, so a level beside a charge of −3 isn't settled here either.", "As the Fermi level rises through the gap, the defect's charge seems to go from 0 to −2. (0/−2) lies 3.13 eV above the valence-band top and 2.69 eV below the conduction-band bottom. It takes more than one electron at once (negative U), and there the charge −1 lies 0.13 eV higher. No positive state was found to be stable in the gap.", "Counting from the valence-band top, the study from r²SCAN's energies, in HSE06's gap of 4.6 eV, has (0/−2) at 2.37 eV. That puts (0/−2) 2.23 eV below HSE06's conduction-band bottom.", "At a charge of −2, it has 3 Sn at 2.17 Å. At a charge of 0, it has 2 Sn at 1.94 to 2.13 Å, and one Sn atom has moved 1.3 Å towards it.", "At a charge of 0, DD-RSH-CAM leaves a force of 0.9 eV/Å, net of any in the perfect cell, on an atom, so that state might gain up to some tenths of an eV by relaxing.", "No run was made at a positive charge, since the search stops where PBEsol shows no level of the defect's own for more holes, so such a state isn't ruled out.", "The remaining notes are on the crystal's structure and ground state.", "Learned potentials relaxed some other structures of this formula and put them higher, and DFT didn't calculate them, so one may still be lower."], "on_the_method": {"known_error": "This sort of defect wasn't checked systematically, but donors' levels deeper than 0.1 eV were 0.4 eV from measured ones on average, and anion vacancies' 0.2 eV."}}, "run_times": {"this_property": ["Our DFT code, r²SCAN DFPT permittivity and Born charges with their ground state (64 atoms, 3×3×3 k-mesh, further k-points of its own for the field's response): 64 s on 16 vCPUs (Intel Xeon).", "Our DFT code, RPA@r²SCAN dielectric matrix at one q-point with its ground state (64 atoms, 1 k-point, 4,513 empty bands, 100 eV screening cutoff): 10 min on 16 vCPUs (Intel Xeon).", "Our DFT code, DD-RSH-CAM single point (64 atoms, 4 k-points): 4.6 min on 32 vCPUs (Intel Xeon).", "Our DFT code, r²SCAN single point, 2 runs (64 atoms): 30 s (3×3×3 k-mesh) and 2.2 min (54 k-points) on 4 vCPUs (Intel Xeon).", "Our DFT code, HSE06 single point (64 atoms, 4 k-points): 5.3 min on 32 vCPUs (Intel Xeon).", "Our DFT code, r²SCAN single point with band energies (64 atoms, 16 k-points, bands at 4 k-points): 25 s on 16 vCPUs (Intel Xeon).", "Our DFT code, r²SCAN DFPT Γ-point phonons, permittivity and Born charges with their ground state (64 atoms, 3×3×3 k-mesh, further k-points of its own for the field's response): 9.2 min on 16 vCPUs (AMD EPYC).", "pydefect, finite-size charge corrections, 8 runs: 2 to 3 s each on 4 vCPUs, summing to 18 s.", "Its runs, timed or not, include those on the perfect crystal, and the semilocal search for the defect's structures."]}}